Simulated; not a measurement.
{"formula": "NbF5", "space_group": "Pnma", "property": "band gap", "method": {"name": "HSE06, without phonons or spin–orbit coupling, but for the values that name the coupling", "program": "dft", "known_error": "We have no test on such crystals, and in our tests on other compounds of early transition metals HSE06 was usually wider than the measured gap, mostly an edge of absorption, by 0.4 to 1.0 eV."}, "structure": {"cell": {"a": 5.345, "b": 8.64, "c": 8.018}, "sites": [["Nb", "4c", 0.2335, 0.25, 0.0594], ["F", "4c", 0.048, 0.25, 0.5303], ["F", "4c", 0.0547, 0.25, 0.8659], ["F", "4c", 0.4247, 0.25, 0.2905], ["F", "8d", 0.2247, 0.0384, 0.1034]], "relaxed_in": "r²SCAN+rVV10", "starting_structure": "a guess, made by putting other elements into another crystal's structure, and relaxing or resizing it with learned potentials"}, "values": {"band_gap_eV": 7.11, "gap_type": "direct", "valence_top_at": "Γ", "conduction_bottom_at": "Γ", "least_direct_gap_eV": 7.11, "band_gap_with_spin_orbit_eV": 7.1}, "ground_state": {"method": "r²SCAN+rVV10", "program": "dft", "energy_above_hull_meV_per_atom": 25, "band_gap_eV": 5.65, "magnetic_order": "none"}, "notes_on_the_results": {"notes": ["The gap with spin–orbit coupling is HSE06's, less the 0.01 eV that the coupling takes from the gap in r²SCAN on this structure.", "The remaining notes are on the crystal's structure and ground state.", "The crystal lies 25 meV per atom above another structure of this formula, one from the Materials Project in space group C2/m."]}, "run_times": {"this_property": ["HSE06 single point (24 atoms, 16 k-points): 16 s on 16 vCPUs (AMD EPYC).", "r²SCAN single point (24 atoms, 24 k-points): 11 s on 4 vCPUs (AMD EPYC).", "r²SCAN single point (24 atoms, 120 k-points): 10 s on 16 vCPUs (AMD EPYC).", "r²SCAN single point with band energies (24 atoms, 24 k-points, bands at 54 k-points): 11 s on 16 vCPUs (AMD EPYC).", "r²SCAN single point with band energies (24 atoms, 24 k-points, bands at 4 k-points): 11 s on 4 vCPUs (AMD EPYC).", "r²SCAN+SOC single point with band energies (24 atoms, 24 k-points, with a search for the band edges over many further k-points): 14 s on 16 vCPUs (AMD EPYC).", "Together these used 15 vCPU-minutes.", "Of these, the runs added for a study of the band edges with spin–orbit coupling (methods run: r²SCAN, r²SCAN+SOC) used 11 vCPU-minutes.", "A calculation may also rest on runs that weren't added for it."]}}